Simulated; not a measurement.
{"material": "amorphous SiO₂/largely crystalline HfO₂ with an oxide layer of 75% Sr and 25% Ba", "family": "dipole layers between amorphous silica and largely crystalline hafnia", "design": {"dopant": "Ba", "codopant": "Sr", "share": 75}, "added_cations_1e14_per_cm2": {"Ba": 1.81, "Sr": 5.44}, "method": "Learned potentials made this structure. NEP89 quenched the two films, and PET-MAD relaxed them, and then, with every mass set to 25 u, melted the middle of the stack at 5000 K, held it at 3200 K for 4.5 ps, cooled it to 1400 K in 9 ps and then to 100 K, and relaxed it. r²SCAN at 500 eV (PAW, Γ point, dipole correction) then relaxed it for up to 12 steps, towards 0.12 eV/Å. Atoms tagged 0 stayed where the potentials put them, and those tagged 2 moved as one body. The undoped stacks' and crystalline oxides' values were calculated beforehand in the DFT code, with the same PAW files. A threshold shift is the vacuum step of a blank, which is the same stack with a layer of HfO₂, less this stack's.", "check_against_measurements": "This method missed its check: for six elements, differences between mean shifts were 0.32 V off, where 0.25 was allowed and predicting no change gives 0.44. That supports a large change's direction, and not its size. The other quantities are unchecked. No measured shift was compared for Ba. Measured with Sr alone, in other stacks: the most negative of five caps of unknown dose (Kirsch et al., Applied Physics Letters, 2008), whose shifts were 0.25 to 0.6 V in size (Sivasubramani et al., VLSI Symposium 2007).", "limits": "There is no silicon channel, gate metal or fixed charge, and the layer was put at the interface by hand. The potentials have no explicit long-range electrostatics. PET-MAD's energies favour large dipoles more than r²SCAN's do, so it probably exaggerates differences between layers. The slab's free faces can set its gap. The melt's height is fixed by an assumed volume for each oxide, which the added thickness mostly repeats.", "note": "This is one small glass. Its step scatters from glass to glass by 0.6 to 1.2 V, depending on the layer, so only the mean of many is a prediction. A state's shares are as the DFT code divides it among the atoms, and another division would give other shares.", "zero_of_the_shifts": "The blank only adds HfO₂ to HfO₂, which should shift nothing, yet its vacuum step lies 0.26 ± 0.05 V from that of the stack with no layer, for an unknown cause. So the zero of these shifts is unsure by about that much, and those from the blank were mostly more negative than the measured ones.", "threshold_shift_of_all_cells_V": {"mean": -1.08, "standard_error": 0.088, "cells": 127, "mean_from_the_stack_with_no_layer": -0.823}, "r2SCAN": {"vacuum_step_hafnia_less_silica_eV": -0.831, "slab_gap_eV": 4.032, "highest_filled_state_shares": {"Si": 0.0, "O": 0.89, "Hf": 0.0, "Ba": 0.05, "Sr": 0.05}, "lowest_empty_state_shares": {"Si": 0.05, "O": 0.59, "Hf": 0.09, "Ba": 0.12, "Sr": 0.15}, "threshold_shift_V": -0.953, "largest_force_left_eV_per_angstrom": 0.112, "dopants": {"Ba": {"effective_coordination_number": 4.73, "oxygen_bond_angstrom": 2.735, "share_of_its_oxygens_on_Si": 0.73, "share_of_its_oxygens_on_Hf": 0.18}, "Sr": {"effective_coordination_number": 5.27, "oxygen_bond_angstrom": 2.529, "share_of_its_oxygens_on_Si": 0.25, "share_of_its_oxygens_on_Hf": 0.7}}, "Si_O_Si_bridges": 45, "oxygens_on_one_Si": 6, "O_O_bonds": 0}, "structure_from_the_learned_potentials": {"cell_angstrom": [10.5, 10.5, 29.0], "elements": "Si Si Si O O Si O Si O O O O O Si O Si O Si O O O Si O O Si O O O O O Si Si Si O Si Si O Si O O O O Si O Si O O O O O Si Si O O O Si Si O O O Si O O Si O O O O O O O O O O Hf O Hf Hf Hf O O Hf O O O O O O Hf Hf O Hf Hf O O Hf Hf O O Hf Hf Hf O O O Hf O Hf O Hf Hf O O O O O Hf O O Hf O O O O O O O O O O Hf O O O O O Hf O O Hf O O O Hf O O Ba O Sr O Sr Sr Ba Sr Sr Sr O O O O", "tags": "0111111110000101010111011111001000110011111001111100000000010000100101112111222211211221122121221212212121112212111211221111212112112221212222211111111111111111", "positions_angstrom": [[6.223, 4.49, 6.385], [6.003, 4.286, 9.455], [8.409, 2.84, 10.375], [3.696, 2.22, 12.498], [8.561, 7.586, 12.688], [1.252, 5.796, 10.553], [0.894, 5.048, 9.18], [10.189, 7.554, 12.372], [0.007, 6.131, 11.581], [4.187, 0.811, 5.734], [7.568, 8.087, 5.836], [6.368, 3.982, 7.912], [7.666, 4.291, 5.637], [4.489, 7.984, 13.389], [9.73, 7.758, 7.317], [4.851, 3.18, 12.041], [4.166, 2.169, 7.928], [7.691, 3.522, 13.099], [9.373, 4.705, 7.571], [8.611, 2.687, 11.99], [4.63, 8.262, 10.12], [4.097, 9.577, 10.902], [4.89, 8.663, 6.189], [0.394, 7.804, 13.772], [7.234, 6.68, 12.369], [4.624, 4.725, 12.559], [6.902, 7.004, 10.833], [6.944, 9.985, 10.754], [3.679, 10.112, 8.028], [10.27, 10.38, 7.044], [7.382, 0.022, 9.318], [9.988, 9.17, 8.058], [6.169, 7.696, 6.645], [6.127, 0.39, 8.209], [5.814, 7.265, 9.65], [3.123, 5.333, 12.765], [9.416, 6.224, 5.287], [9.2, 7.764, 5.782], [9.912, 3.204, 9.929], [2.312, 4.904, 11.377], [4.184, 8.387, 14.885], [0.051, 8.701, 11.227], [1.348, 8.674, 10.215], [8.571, 9.499, 8.735], [10.389, 3.931, 8.584], [5.28, 5.742, 9.441], [8.015, 1.533, 9.564], [7.483, 4.148, 10.149], [1.945, 7.185, 10.156], [8.287, 3.14, 14.5], [9.216, 4.729, 5.941], [3.746, 9.859, 6.408], [6.428, 7.874, 8.268], [5.076, 3.48, 5.779], [2.205, 9.547, 5.867], [0.645, 10.102, 5.711], [0.906, 2.618, 6.042], [0.977, 9.071, 8.678], [0.717, 1.18, 5.239], [5.128, 3.282, 10.403], [3.995, 2.358, 6.308], [5.842, 6.102, 6.346], [2.51, 2.918, 5.916], [4.596, 0.791, 8.69], [4.443, 0.544, 10.283], [0.59, 2.769, 7.662], [10.373, 3.712, 5.365], [2.461, 9.621, 10.903], [10.183, 8.895, 5.016], [6.042, 7.327, 13.324], [6.242, 2.767, 12.862], [3.4, 6.956, 12.768], [9.73, 4.718, 22.162], [6.149, 8.994, 18.02], [8.004, 5.051, 18.425], [4.392, 6.059, 20.323], [0.981, 0.583, 22.455], [6.23, 8.492, 23.552], [2.726, 3.245, 23.554], [6.23, 9.965, 22.162], [5.601, 1.184, 18.055], [9.8, 1.968, 19.833], [6.229, 1.993, 21.969], [1.014, 0.734, 20.313], [2.83, 8.816, 18.13], [4.478, 1.948, 23.927], [0.98, 1.953, 23.927], [4.436, 0.71, 20.309], [6.082, 2.029, 19.806], [9.73, 3.247, 23.554], [2.731, 9.968, 22.168], [9.808, 7.352, 19.904], [6.227, 3.244, 23.554], [0.664, 4.31, 16.644], [0.98, 7.201, 23.928], [9.733, 8.496, 23.556], [4.462, 10.035, 18.578], [2.73, 1.996, 21.969], [10.496, 9.102, 17.027], [4.48, 0.581, 22.454], [4.477, 5.83, 22.447], [8.336, 9.507, 17.206], [6.233, 7.242, 21.965], [2.72, 6.014, 18.329], [7.976, 1.949, 23.925], [1.085, 10.009, 18.519], [7.844, 5.1, 16.516], [2.711, 2.167, 19.805], [7.981, 7.198, 23.921], [0.979, 5.835, 22.451], [6.39, 7.68, 19.731], [0.976, 4.395, 23.98], [4.439, 3.267, 20.077], [7.931, 1.19, 20.276], [2.759, 3.529, 18.268], [4.478, 4.39, 23.975], [1.021, 4.72, 18.539], [1.012, 6.05, 20.325], [9.736, 1.998, 21.97], [2.73, 8.494, 23.554], [0.937, 8.561, 19.887], [6.562, 3.656, 18.74], [9.861, 6.176, 18.277], [7.953, 0.537, 16.048], [7.978, 4.391, 23.976], [8.015, 6.166, 20.302], [9.732, 9.968, 22.167], [8.312, 8.572, 19.282], [9.323, 3.531, 18.67], [6.229, 4.715, 22.162], [2.805, 7.386, 19.791], [0.974, 3.247, 19.984], [4.481, 7.196, 23.921], [2.728, 7.245, 21.967], [9.74, 7.247, 21.968], [4.565, 8.583, 20.025], [7.978, 5.83, 22.45], [8.03, 8.097, 15.957], [2.727, 4.718, 22.165], [7.98, 0.58, 22.454], [4.482, 9.638, 23.979], [7.978, 9.64, 23.98], [0.982, 9.644, 23.984], [4.465, 4.747, 18.612], [7.554, 5.147, 12.813], [4.572, 9.368, 12.464], [7.234, 10.265, 13.199], [1.262, 1.308, 14.833], [2.731, 3.314, 15.817], [9.95, 0.782, 18.232], [1.712, 9.408, 15.099], [6.551, 2.794, 16.33], [1.277, 2.359, 12.549], [9.831, 6.389, 15.758], [5.948, 6.837, 16.083], [9.891, 2.182, 16.127], [6.15, 6.245, 18.414], [4.786, 4.464, 16.65], [2.28, 4.704, 13.94], [2.68, 0.815, 18.233]]}, "structure_after_r2SCAN": {"cell_angstrom": [10.5, 10.5, 29.0], "elements": "Si Si Si O O Si O Si O O O O O Si O Si O Si O O O Si O O Si O O O O O Si Si Si O Si Si O Si O O O O Si O Si O O O O O Si Si O O O Si Si O O O Si O O Si O O O O O O O O O O Hf O Hf Hf Hf O O Hf O O O O O O Hf Hf O Hf Hf O O Hf Hf O O Hf Hf Hf O O O Hf O Hf O Hf Hf O O O O O Hf O O Hf O O O O O O O O O O Hf O O O O O Hf O O Hf O O O Hf O O Ba O Sr O Sr Sr Ba Sr Sr Sr O O O O", "tags": "0111111110000101010111011111001000110011111001111100000000010000100101112111222211211221122121221212212121112212111211221111212112112221212222211111111111111111", "positions_angstrom": [[6.223, 4.49, 6.385], [6.016, 4.291, 9.456], [8.416, 2.834, 10.349], [3.698, 2.223, 12.48], [8.616, 7.526, 12.663], [1.311, 5.792, 10.488], [0.914, 5.045, 9.129], [10.238, 7.531, 12.319], [0.074, 6.115, 11.527], [4.187, 0.811, 5.734], [7.568, 8.087, 5.836], [6.368, 3.982, 7.912], [7.666, 4.291, 5.637], [4.494, 7.993, 13.311], [9.73, 7.758, 7.317], [4.867, 3.166, 12.033], [4.166, 2.169, 7.928], [7.694, 3.534, 13.047], [9.373, 4.705, 7.571], [8.611, 2.683, 11.959], [4.651, 8.269, 10.115], [4.129, 9.596, 10.884], [4.89, 8.663, 6.189], [0.452, 7.798, 13.708], [7.26, 6.682, 12.312], [4.647, 4.717, 12.54], [6.961, 7.023, 10.78], [6.935, 10.004, 10.765], [3.679, 10.112, 8.028], [10.27, 10.38, 7.044], [7.379, 0.02, 9.333], [9.988, 9.17, 8.058], [6.169, 7.696, 6.645], [6.127, 0.39, 8.209], [5.827, 7.267, 9.646], [3.145, 5.331, 12.683], [9.416, 6.224, 5.287], [9.2, 7.764, 5.782], [9.93, 3.202, 9.929], [2.395, 4.898, 11.267], [4.17, 8.386, 14.806], [0.08, 8.689, 11.19], [1.384, 8.667, 10.192], [8.571, 9.499, 8.735], [10.389, 3.931, 8.584], [5.284, 5.743, 9.455], [8.034, 1.533, 9.53], [7.507, 4.153, 10.123], [1.988, 7.185, 10.09], [8.311, 3.245, 14.454], [9.216, 4.729, 5.941], [3.746, 9.859, 6.408], [6.428, 7.874, 8.268], [5.076, 3.48, 5.779], [2.205, 9.547, 5.867], [0.645, 10.102, 5.711], [0.906, 2.618, 6.042], [0.977, 9.071, 8.678], [0.717, 1.18, 5.239], [5.16, 3.271, 10.397], [3.995, 2.358, 6.308], [5.842, 6.102, 6.346], [2.51, 2.918, 5.916], [4.596, 0.791, 8.69], [4.438, 0.57, 10.276], [0.59, 2.769, 7.662], [10.373, 3.712, 5.365], [2.49, 9.614, 10.877], [10.183, 8.895, 5.016], [6.055, 7.347, 13.239], [6.247, 2.772, 12.871], [3.428, 6.952, 12.682], [9.608, 4.824, 21.942], [6.072, 9.104, 17.825], [7.897, 5.141, 18.242], [4.268, 6.158, 20.108], [0.859, 0.69, 22.235], [6.108, 8.598, 23.332], [2.604, 3.351, 23.334], [6.108, 10.072, 21.942], [5.472, 1.292, 17.827], [9.669, 2.044, 19.619], [6.108, 2.099, 21.749], [0.9, 0.828, 20.086], [2.719, 8.912, 17.888], [4.356, 2.055, 23.707], [0.858, 2.06, 23.707], [4.318, 0.799, 20.081], [5.958, 2.116, 19.592], [9.608, 3.353, 23.334], [2.609, 10.074, 21.948], [9.707, 7.444, 19.691], [6.105, 3.35, 23.334], [0.577, 4.381, 16.449], [0.858, 7.308, 23.708], [9.611, 8.602, 23.336], [4.353, 10.128, 18.346], [2.608, 2.102, 21.748], [10.388, 9.158, 16.839], [4.358, 0.688, 22.234], [4.356, 5.936, 22.227], [8.237, 9.606, 17.032], [6.111, 7.348, 21.745], [2.61, 6.122, 18.109], [7.854, 2.055, 23.705], [0.973, 10.097, 18.311], [7.725, 5.238, 16.341], [2.595, 2.255, 19.594], [7.859, 7.305, 23.701], [0.857, 5.941, 22.231], [6.286, 7.792, 19.536], [0.854, 4.502, 23.76], [4.327, 3.353, 19.887], [7.802, 1.28, 20.064], [2.666, 3.635, 18.088], [4.356, 4.496, 23.755], [0.927, 4.815, 18.332], [0.9, 6.144, 20.106], [9.614, 2.104, 21.75], [2.609, 8.6, 23.334], [0.834, 8.652, 19.67], [6.444, 3.756, 18.558], [9.751, 6.251, 18.074], [7.846, 0.626, 15.862], [7.856, 4.497, 23.756], [7.912, 6.27, 20.09], [9.61, 10.074, 21.947], [8.219, 8.676, 19.085], [9.175, 3.585, 18.448], [6.107, 4.822, 21.942], [2.693, 7.485, 19.567], [0.844, 3.325, 19.746], [4.359, 7.303, 23.7], [2.607, 7.351, 21.747], [9.619, 7.354, 21.748], [4.449, 8.68, 19.79], [7.857, 5.936, 22.229], [7.923, 8.273, 15.69], [2.605, 4.824, 21.945], [7.858, 0.686, 22.234], [4.36, 9.745, 23.759], [7.857, 9.746, 23.76], [0.86, 9.75, 23.764], [4.372, 4.834, 18.434], [7.538, 5.144, 12.728], [4.578, 9.393, 12.441], [7.302, 10.104, 13.356], [1.208, 1.316, 14.686], [2.673, 3.317, 15.678], [9.786, 0.812, 18.046], [1.752, 9.427, 15.019], [6.472, 2.898, 16.134], [1.258, 2.397, 12.431], [9.747, 6.466, 15.577], [5.872, 6.88, 15.932], [9.866, 2.228, 15.977], [6.047, 6.345, 18.244], [4.701, 4.56, 16.472], [2.247, 4.713, 13.817], [2.554, 0.918, 17.999]]}, "run_times": ["melt and quench of 2 cells with the learned potential PET-MAD, 64 runs (160 atoms): 2,636 to 7,212 s each on 4 vCPUs (AMD EPYC, Intel Xeon).", "r²SCAN relaxation, 127 runs (160 atoms): 93 to 1,221 s each on 16 vCPUs (AMD EPYC, Intel Xeon).", "HSE06 single point, 4 runs (160 atoms): 686 to 1,504 s each on 16 vCPUs (AMD EPYC, Intel Xeon)."]}